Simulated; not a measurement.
{"formula": "K2FeGe3Se8", "space_group": "P2_1", "property": "relaxed structure and ground state", "method": {"name": "PBE+D3", "program": "dft", "in_general": "The crystal is relaxed with density functional theory in a plane-wave PAW code, using PBE+D3, with spin. That is PBE, a GGA functional, with the D3(BJ) correction for dispersion forces. DFT starts from a learned potential's guess (PET-MAD or PET-OMat) where that lies near the starting structure, and from the starting structure too where the guess goes far. A few collinear magnetic orders are tried wherever a moment survives, and the relaxation keeps the starting symmetry unless such an order lowers it. All this is at 0 K, for perfectly ordered crystals, without zero-point energy, spin–orbit coupling or a Hubbard U.", "caveats": ["The ground state's runs didn't search the filling of the open d or f shell, so a state of lower energy, perhaps with a gap, may have been missed."]}, "caution": "Some of these results are doubtful; see the notes after them.", "structure": {"cell": {"a": 7.38, "b": 12.042, "c": 17.482, "beta": 96.1}, "sites": [["K", "2a", 0.2231, 0, 0.0803], ["K", "2a", 0.2419, 0.6342, 0.5787], ["K", "2a", 0.2517, 0.6829, 0.2055], ["K", "2a", 0.2544, 0.9576, 0.6971], ["Fe", "2a", 0.0084, 0.3196, 0.0898], ["Fe", "2a", 0.4542, 0.8252, 0.3929], ["Ge", "2a", 0.0347, 0.3027, 0.5971], ["Ge", "2a", 0.2491, 0.2697, 0.926], ["Ge", "2a", 0.2654, 0.2462, 0.2644], ["Ge", "2a", 0.2679, 0.3676, 0.4275], ["Ge", "2a", 0.306, 0.3935, 0.7684], ["Ge", "2a", 0.4809, 0.8372, 0.8943], ["Se", "2a", 0.0186, 0.9051, 0.525], ["Se", "2a", 0.017, 0.1748, 0.1859], ["Se", "2a", 0.0391, 0.7283, 0.0349], ["Se", "2a", 0.0424, 0.4565, 0.688], ["Se", "2a", 0.2217, 0.687, 0.3944], ["Se", "2a", 0.2206, 0.9537, 0.8924], ["Se", "2a", 0.2289, 0.44, 0.297], ["Se", "2a", 0.2514, 0.4476, 0.0954], ["Se", "2a", 0.2698, 0.1982, 0.7972], ["Se", "2a", 0.2893, 0.4635, 0.8974], ["Se", "2a", 0.292, 0.1741, 0.3947], ["Se", "2a", 0.3052, 0.1958, 0.5992], ["Se", "2a", 0.4073, 0.9319, 0.2735], ["Se", "2a", 0.4384, 0.7197, 0.7785], ["Se", "2a", 0.477, 0.9482, 0.5036], ["Se", "2a", 0.5059, 0.1963, 0.0051]], "relaxed_in": "PBE+D3", "starting_structure": "a calculated one from the Materials Project", "before_relaxation": {"space_group": "P2_1", "cell": {"a": 7.582, "b": 12.625, "c": 17.846, "beta": 95.96}, "sites": [["K", "2a", 0.2229, 0, 0.0796], ["K", "2a", 0.2371, 0.6272, 0.5769], ["K", "2a", 0.2416, 0.6771, 0.2055], ["K", "2a", 0.258, 0.961, 0.6949], ["Fe", "2a", 0.0072, 0.3177, 0.0915], ["Fe", "2a", 0.4475, 0.8212, 0.3933], ["Ge", "2a", 0.0466, 0.2978, 0.5969], ["Ge", "2a", 0.2521, 0.2724, 0.9267], ["Ge", "2a", 0.2663, 0.2475, 0.2649], ["Ge", "2a", 0.2718, 0.3609, 0.4273], ["Ge", "2a", 0.3112, 0.3852, 0.7688], ["Ge", "2a", 0.4876, 0.8374, 0.8935], ["Se", "2a", 0.0084, 0.8927, 0.5247], ["Se", "2a", 0.0278, 0.1772, 0.1863], ["Se", "2a", 0.0289, 0.7333, 0.034], ["Se", "2a", 0.0569, 0.4449, 0.6875], ["Se", "2a", 0.2132, 0.6924, 0.3937], ["Se", "2a", 0.2235, 0.943, 0.8922], ["Se", "2a", 0.2246, 0.4322, 0.2998], ["Se", "2a", 0.2452, 0.4403, 0.0973], ["Se", "2a", 0.2774, 0.1991, 0.8014], ["Se", "2a", 0.2897, 0.4571, 0.894], ["Se", "2a", 0.2993, 0.1762, 0.3925], ["Se", "2a", 0.3161, 0.1976, 0.6], ["Se", "2a", 0.4106, 0.922, 0.2736], ["Se", "2a", 0.4441, 0.7281, 0.7779], ["Se", "2a", 0.4829, 0.9402, 0.5033], ["Se", "2a", 0.4987, 0.2022, 0.0069]]}}, "values": {"volume_Å3_per_atom": 27.58, "density_g_per_cm3": 4.23, "formation_energy_eV_per_atom": -0.526, "band_gap_eV": 0.08, "least_direct_gap_eV": 0.24, "magnetic_order": "antiferromagnetic", "net_spin_moment_μB_per_formula_unit": 0.0, "largest_atomic_spin_moment_μB": 3.06}, "notes_on_the_results": {"notes": ["Relaxed K₂FeGe₃Se₈: space group P2_1, 56 atoms in the primitive cell, 27.58 Å³ per atom, 4.23 g/cm³", "Neighbours: K1 has 8 Se at 3.28 to 3.87 Å [1 more Se at 4.25 Å]. K2 has 8 Se at 3.27 to 4.04 Å and 1 Ge at 4.05 Å [1 more Se at 4.23 Å]. K3 has 7 Se at 3.27 to 3.85 Å and 1 Fe at 3.85 Å [1 more Se at 4.26 Å]. K4 has 8 Se at 3.37 to 3.92 Å [2 more Se at 4.55 to 4.62 Å]. Fe1 and Fe2 have 4 Se at 2.36 to 2.44 Å [FeSe₄ tetrahedron, angles 94 to 119°]. Ge1, Ge2, Ge3, Ge4, Ge5 and Ge6 have 4 Se at 2.33 to 2.46 Å [GeSe₄ tetrahedron, angles 97 to 117°]. Se1, Se7 and Se9 have 2 Ge at 2.40 to 2.46 Å (82 to 98° apart) and 3 K at 3.35 to 3.85 Å. Se2, Se8 and Se12 have 1 Ge at 2.33 to 2.37 Å, 1 Fe at 2.36 to 2.42 Å (Ge–Se–Fe 96 to 106°) and 1 K at 3.28 to 3.43 Å. Se3 has 1 Ge at 2.36 Å, 1 Fe at 2.43 Å (Ge–Se–Fe 97°) and 3 K (1 at 3.27, 1 at 3.60 and 1 at 3.81 Å). Se4 and Se16 have 2 Ge at 2.39 to 2.44 Å (96 to 97° apart) and 1 K at 3.31 to 3.50 Å. Se5, Se6 and Se13 have 1 Ge at 2.36 to 2.38 Å, 1 Fe at 2.38 to 2.44 Å (Ge–Se–Fe 96 to 100°) and 2 K at 3.27 to 3.60 Å. Se10 and Se14 have 2 Ge at 2.41 to 2.46 Å (83 to 98° apart) and 2 K at 3.41 to 3.87 Å. Se11 has 2 Ge at 2.41 and 2.42 Å (83° apart) and 2 K at 3.46 and 4.04 Å. Se15 has 1 Ge at 2.34 Å, 1 Fe at 2.43 Å (Ge–Se–Fe 98°) and 2 K at 3.47 and 3.92 Å. The shortest Ge–Ge distance is 3.20 Å, Fe–Ge 3.53 Å and K–Ge 3.94 Å.", "DFT ends in this structure both from the starting structure and from a learned potential's guess.", "Formation energy: −0.526 eV per atom, from bcc K (space group Im-3m), ferromagnetic bcc Fe (space group Im-3m), Ge (space group Fd-3m) and trigonal Se (space group P3_121).", "D3's coefficients for Fe aren't steady in this crystal. As its lengths go from 85% to 102%, their change moves D3's energy by 17.2 meV per atom, by the program s-dftd3. In our tests of HSE06+D3, crystals in which it moved by over 8 meV per atom typically came out 2% larger in volume than in r²SCAN+rVV10, and others 3% smaller. So this cell and its energy may be false.", "Magnetism: undecided, since the lowest states are too close to rank with confidence. One has a net moment of 2.0 μB per formula unit, and the results here are for another, which is antiferromagnetic, with no net moment. Spins are opposed in all of the Fe1–Fe1 pairs at 6.79 Å and in all of the Fe2–Fe2 pairs at 7.09 Å. The spins form alternating (110) layers, 2.9 to 3.4 Å apart. The moments within atomic spheres, whose radii are about 0.4 of each atom's shortest bond and so grow with it, are Fe1 ±3.06, Fe2 ±3.06, Se2 ±0.06, Se3 ±0.05, Se5 ±0.05, Se6 ±0.06, Se8 ±0.07, Se12 ±0.07, Se13 ±0.05, Se15 ±0.06 μB. With these spins parallel, the net moment is 4.00 μB per formula unit, which counts the spin outside the spheres too.", "No state is clearly lower than this one, of those found from 23 collinear starts. On the structure relaxed from parallel spins, rougher runs with fewer k-points give the states these energies in meV per Fe, by the share of pairs that are opposed: none of Fe1–Fe1 at 6.79 Å, all of Fe2–Fe2 at 7.09 Å, none of Fe1–Fe1 at 7.38 Å and all of Fe1–Fe2 at 8.40 Å, −8.3; this order (all of Fe1–Fe1 at 6.79 Å, all of Fe2–Fe2 at 7.09 Å, none of Fe1–Fe1 at 7.38 Å and none of Fe1–Fe2 at 8.40 Å), −7.5; none of Fe1–Fe1 at 6.79 Å, none of Fe2–Fe2 at 7.09 Å, none of Fe1–Fe1 at 7.38 Å and all of Fe1–Fe2 at 8.40 Å, −6.9; parallel, 0. With the full k-points, and relaxed only where that promised a gain, this state lies 7.5 meV per Fe below parallel spins. Relaxing this order promised next to no gain, so its structure is the one to which the parallel start relaxed. The list leaves out further states, from −6.1 up.", "Band gap (PBE+D3): 0.08 eV, indirect, from the zone-boundary point k = (0.5, 0, −0.5) to Γ. The least direct gap is 0.24 eV, at the zone-boundary point k = (0.5, 0, −0.5). Here k is in the reciprocal axes of the conventional cell."], "on_the_method": {"caveats": ["D3's coefficients for Fe aren't steady in this crystal. As its lengths go from 85% to 102%, their change moves D3's energy by 17.2 meV per atom, by the program s-dftd3. In our tests of HSE06+D3, crystals in which it moved by over 8 meV per atom typically came out 2% larger in volume than in r²SCAN+rVV10, and others 3% smaller. So this cell and its energy may be false.", "D3's coefficients change steeply with this crystal's size, which may have given it a false cell, energy, modulus or magnetic order."]}}, "run_times": {"this_calculation": ["The learned potential PET-OMat, first guess at the structure, which DFT may not use (56 atoms): 21 s on 4 vCPUs (AMD EPYC).", "PBE+D3 single point, 33 runs: from 32 s (56 atoms, 6 k-points, spin-polarised) to 3.9 min (56 atoms, 60 k-points, spin-polarised) on 16 vCPUs, summing to 69 min.", "PBE+D3 single point (112 atoms, 30 k-points, spin-polarised): 11 min on 32 vCPUs (AMD EPYC).", "PBE+D3 relaxation, 3 runs (56 atoms, spin-polarised): from 69 s (6 k-points, 6 steps) to 5.0 min (16 k-points, 9 steps) on 16 vCPUs, summing to 9.2 min.", "PBE+D3 single point with band energies, 2 runs (56 atoms, 60 k-points, spin-polarised): 7.0 min (bands at 30 k-points) and 12 min (bands at 106 k-points) on 16 vCPUs (AMD EPYC).", "s-dftd3, D3 dispersion energies at several volumes (56 atoms): 2 s on 4 vCPUs (AMD EPYC).", "Together these used 32 vCPU-hours."]}}